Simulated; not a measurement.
{"material": "amorphous SiO₂/largely crystalline HfO₂ with an oxide layer of 75% Sr and 25% Ga", "family": "dipole layers between amorphous silica and largely crystalline hafnia", "design": {"dopant": "Sr", "codopant": "Ga", "share": 25}, "added_cations_1e14_per_cm2": {"Ga": 1.81, "Sr": 5.44}, "method": "Learned potentials made this structure. NEP89 quenched the two films, and PET-MAD relaxed them, and then, with every mass set to 25 u, melted the middle of the stack at 5000 K, held it at 3200 K for 4.5 ps, cooled it to 1400 K in 9 ps and then to 100 K, and relaxed it. r²SCAN at 500 eV (PAW, Γ point, dipole correction) then relaxed it for up to 12 steps, towards 0.12 eV/Å. Atoms tagged 0 stayed where the potentials put them, and those tagged 2 moved as one body. The undoped stacks' and crystalline oxides' values were calculated beforehand in the DFT code, with the same PAW files. A threshold shift is the vacuum step of a blank, which is the same stack with a layer of HfO₂, less this stack's.", "check_against_measurements": "This method missed its check: for six elements, differences between mean shifts were 0.32 V off, where 0.25 was allowed and predicting no change gives 0.44. That supports a large change's direction, and not its size. The other quantities are unchecked. No measured shift was compared for Ga. Measured with Sr alone, in other stacks: the most negative of five caps of unknown dose (Kirsch et al., Applied Physics Letters, 2008), whose shifts were 0.25 to 0.6 V in size (Sivasubramani et al., VLSI Symposium 2007).", "limits": "There is no silicon channel, gate metal or fixed charge, and the layer was put at the interface by hand. The potentials have no explicit long-range electrostatics. PET-MAD's energies favour large dipoles more than r²SCAN's do, so it probably exaggerates differences between layers. The slab's free faces can set its gap. The melt's height is fixed by an assumed volume for each oxide, which the added thickness mostly repeats.", "note": "This is one small glass. Its step scatters from glass to glass by 0.6 to 1.2 V, depending on the layer, so only the mean of many is a prediction. A state's shares are as the DFT code divides it among the atoms, and another division would give other shares.", "zero_of_the_shifts": "The blank only adds HfO₂ to HfO₂, which should shift nothing, yet its vacuum step lies 0.26 ± 0.05 V from that of the stack with no layer, for an unknown cause. So the zero of these shifts is unsure by about that much, and those from the blank were mostly more negative than the measured ones.", "threshold_shift_of_all_cells_V": {"mean": -0.777, "standard_error": 0.074, "cells": 128, "mean_from_the_stack_with_no_layer": -0.512}, "r2SCAN": {"vacuum_step_hafnia_less_silica_eV": 0.994, "slab_gap_eV": 3.275, "highest_filled_state_shares": {"O": 0.96, "Si": 0.0, "Hf": 0.04, "Sr": 0.0, "Ga": 0.0}, "lowest_empty_state_shares": {"O": 0.7, "Si": 0.21, "Hf": 0.0, "Sr": 0.07, "Ga": 0.0}, "threshold_shift_V": -2.284, "largest_force_left_eV_per_angstrom": 0.115, "dopants": {"Ga": {"effective_coordination_number": 3.97, "oxygen_bond_angstrom": 1.874, "share_of_its_oxygens_on_Si": 0.0, "share_of_its_oxygens_on_Hf": 1.0}, "Sr": {"effective_coordination_number": 5.56, "oxygen_bond_angstrom": 2.568, "share_of_its_oxygens_on_Si": 0.61, "share_of_its_oxygens_on_Hf": 0.48}}, "Si_O_Si_bridges": 43, "oxygens_on_one_Si": 10, "O_O_bonds": 0}, "structure_from_the_learned_potentials": {"cell_angstrom": [10.5, 10.5, 29.0], "elements": "O Si O Si O O O Si Si Si Si O O O O O O O Si O O O O O O O O Si Si O O O Si Si Si Si O O O O O Si O Si Si O O Si O O O Si Si Si O O Si O O O O O O O O O O Si Si O O Si O O O Hf Hf O O O O Hf Hf O O Hf O O O Hf Hf O Hf O O O O O O Hf Hf Hf O Hf Hf O O O O O O O O O Hf Hf Hf O O O O Hf Hf O O O Hf O O Hf O Hf Hf O Hf O O O O Hf O O O O O O Sr Ga Sr Sr Sr O O O O O Sr Sr O O Ga", "tags": "00011100100010000111001100100010110000110000111000011111110011111011111012211122112222122111112111222211121111111112222122222211112121212212222211111111111111111", "positions_angstrom": [[5.39, 8.342, 5.835], [2.246, 3.444, 5.919], [2.34, 6.485, 7.903], [1.925, 8.848, 11.67], [9.044, 5.332, 10.652], [5.748, 9.668, 12.848], [1.194, 2.421, 5.202], [0.856, 8.887, 6.418], [7.549, 4.921, 10.067], [4.861, 2.137, 6.534], [2.404, 6.354, 6.274], [0.125, 1.775, 7.527], [8.009, 4.857, 16.13], [1.341, 10.381, 5.98], [5.27, 7.155, 8.151], [6.27, 3.005, 6.546], [5.158, 4.375, 8.394], [3.019, 3.937, 9.783], [1.194, 1.479, 11.152], [5.28, 7.03, 12.624], [3.773, 2.955, 5.627], [7.704, 4.504, 8.43], [7.502, 0.098, 14.42], [3.409, 4.976, 12.245], [3.962, 6.274, 5.906], [1.108, 8.76, 8.015], [2.223, 8.118, 10.234], [6.443, 4.4, 7.398], [5.823, 9.786, 6.449], [7.312, 9.922, 5.86], [7.68, 0.183, 10.356], [1.628, 7.661, 5.679], [4.696, 5.549, 13.129], [6.087, 3.062, 11.813], [0.986, 2.712, 8.507], [5.941, 8.342, 9.006], [6.418, 5.698, 6.406], [5.719, 9.681, 8.078], [1.477, 10.436, 11.619], [9.556, 8.965, 10.549], [4.353, 1.982, 8.085], [0.433, 1.247, 6.023], [5.031, 0.62, 5.976], [8.786, 10.09, 6.413], [0.347, 7.811, 14.107], [5.268, 8.577, 10.472], [3.368, 8.841, 12.389], [1.553, 7.498, 8.917], [9.752, 8.802, 6.15], [9.444, 0.815, 5.561], [1.853, 4.984, 5.584], [2.48, 4.097, 11.304], [0.052, 5.219, 10.106], [4.903, 8.529, 12.057], [0.929, 7.932, 12.544], [2.14, 2.618, 11.954], [6.084, 0.526, 13.774], [5.007, 2.705, 10.626], [0.121, 3.906, 9.154], [8.699, 10.322, 8.028], [7.548, 8.209, 9.16], [6.575, 6.031, 10.498], [5.776, 4.338, 12.763], [0.288, 6.582, 9.33], [1.608, 1.679, 9.578], [2.088, 3.343, 7.518], [1.093, 4.942, 11.287], [8.453, 9.534, 9.547], [4.369, 3.204, 9.209], [7.373, 3.464, 10.851], [6.417, 1.74, 12.67], [5.295, 6.881, 6.549], [9.372, 8.522, 13.926], [7.792, 0.583, 23.794], [7.464, 9.333, 21.981], [5.036, 6.069, 19.526], [8.18, 9.22, 15.842], [0.837, 7.468, 20.159], [10.233, 0.588, 23.743], [4.936, 9.339, 21.785], [6.036, 0.597, 20.086], [2.25, 3.646, 18.376], [1.102, 4.083, 22.27], [2.541, 4.082, 23.796], [4.983, 7.588, 23.743], [8.938, 5.833, 23.37], [8.891, 0.321, 19.667], [7.792, 4.083, 23.798], [2.215, 2.333, 21.982], [9.934, 2.096, 19.645], [9.958, 5.464, 16.344], [0.768, 2.192, 18.062], [7.56, 4.041, 18.307], [5.94, 2.675, 17.826], [2.542, 0.582, 23.796], [5.036, 1.058, 14.844], [2.216, 1.366, 15.576], [0.926, 0.581, 20.235], [7.464, 2.334, 21.983], [3.687, 5.832, 23.371], [3.688, 9.331, 23.37], [6.352, 4.084, 22.271], [1.025, 4.023, 20.133], [10.331, 5.634, 19.642], [10.407, 9.291, 19.677], [2.214, 9.333, 21.981], [9.963, 0.302, 16.036], [9.079, 7.475, 16.4], [7.209, 9.676, 17.502], [3.482, 1.689, 18.645], [3.847, 7.259, 18.615], [6.323, 4.112, 20.067], [3.245, 3.456, 16.659], [0.972, 5.243, 17.814], [5.094, 2.453, 19.582], [1.101, 0.583, 22.27], [8.938, 2.334, 23.371], [10.233, 4.088, 23.74], [10.187, 2.34, 21.786], [1.102, 9.386, 18.091], [7.793, 7.583, 23.795], [1.102, 7.583, 22.268], [8.938, 9.333, 23.37], [2.542, 7.582, 23.794], [10.186, 9.342, 21.784], [10.186, 5.842, 21.784], [7.282, 9.466, 19.438], [8.975, 3.905, 19.884], [1.398, 8.639, 15.039], [1.469, 10.146, 16.323], [2.214, 5.832, 21.981], [3.991, 1.52, 16.554], [6.352, 7.583, 22.27], [3.502, 10.036, 16.9], [6.351, 0.582, 22.269], [6.239, 5.815, 17.909], [7.465, 5.832, 21.984], [10.233, 7.588, 23.741], [6.182, 7.735, 20.135], [3.687, 2.332, 23.372], [4.937, 2.339, 21.787], [4.982, 4.087, 23.743], [4.983, 0.585, 23.742], [4.936, 5.842, 21.786], [10.153, 1.832, 11.273], [3.833, 4.27, 19.446], [9.078, 0.106, 12.488], [10.031, 2.092, 16.587], [8.56, 2.023, 9.269], [3.336, 9.557, 19.424], [2.15, 3.856, 14.626], [8.962, 5.672, 18.212], [6.614, 7.86, 15.552], [4.149, 5.652, 14.6], [0.324, 6.259, 14.602], [10.464, 3.599, 15.638], [4.211, 7.573, 16.232], [8.093, 7.353, 11.908], [8.799, 8.199, 19.42], [8.719, 2.447, 17.828], [7.359, 6.54, 16.604]]}, "structure_after_r2SCAN": {"cell_angstrom": [10.5, 10.5, 29.0], "elements": "O Si O Si O O O Si Si Si Si O O O O O O O Si O O O O O O O O Si Si O O O Si Si Si Si O O O O O Si O Si Si O O Si O O O Si Si Si O O Si O O O O O O O O O O Si Si O O Si O O O Hf Hf O O O O Hf Hf O O Hf O O O Hf Hf O Hf O O O O O O Hf Hf Hf O Hf Hf O O O O O O O O O Hf Hf Hf O O O O Hf Hf O O O Hf O O Hf O Hf Hf O Hf O O O O Hf O O O O O O Sr Ga Sr Sr Sr O O O O O Sr Sr O O Ga", "tags": "00011100100010000111001100100010110000110000111000011111110011111011111012211122112222122111112111222211121111111112222122222211112121212212222211111111111111111", "positions_angstrom": [[5.39, 8.342, 5.835], [2.246, 3.444, 5.919], [2.34, 6.485, 7.903], [1.973, 8.825, 11.604], [9.041, 5.344, 10.657], [5.817, 9.613, 12.706], [1.194, 2.421, 5.202], [0.856, 8.887, 6.418], [7.556, 4.945, 10.056], [4.861, 2.137, 6.534], [2.404, 6.354, 6.274], [0.125, 1.775, 7.527], [7.975, 4.681, 15.72], [1.341, 10.381, 5.98], [5.27, 7.155, 8.151], [6.27, 3.005, 6.546], [5.158, 4.375, 8.394], [3.012, 3.945, 9.744], [1.252, 1.459, 11.099], [5.264, 6.99, 12.555], [3.773, 2.955, 5.627], [7.704, 4.504, 8.43], [7.564, -0.019, 14.255], [3.43, 4.968, 12.174], [3.962, 6.274, 5.906], [1.108, 8.76, 8.015], [2.314, 8.146, 10.16], [6.443, 4.4, 7.398], [5.823, 9.786, 6.449], [7.312, 9.922, 5.86], [7.724, 0.156, 10.382], [1.628, 7.661, 5.679], [4.704, 5.513, 13.078], [6.111, 3.039, 11.774], [0.986, 2.712, 8.507], [5.941, 8.342, 9.006], [6.418, 5.698, 6.406], [5.719, 9.681, 8.078], [1.513, 10.414, 11.568], [9.597, 8.924, 10.521], [4.353, 1.982, 8.085], [0.433, 1.247, 6.023], [5.031, 0.62, 5.976], [8.786, 10.09, 6.413], [0.431, 7.673, 13.927], [5.222, 8.547, 10.427], [3.386, 8.847, 12.372], [1.553, 7.498, 8.917], [9.752, 8.802, 6.15], [9.444, 0.815, 5.561], [1.853, 4.984, 5.584], [2.489, 4.086, 11.266], [0.048, 5.212, 10.13], [4.898, 8.492, 12.01], [0.987, 7.826, 12.366], [2.196, 2.59, 11.896], [6.171, 0.461, 13.618], [5.006, 2.696, 10.604], [0.121, 3.906, 9.154], [8.699, 10.322, 8.028], [7.545, 8.218, 9.132], [6.571, 6.053, 10.454], [5.784, 4.307, 12.726], [0.315, 6.572, 9.358], [1.663, 1.664, 9.528], [2.088, 3.343, 7.518], [1.089, 4.9, 11.296], [8.476, 9.506, 9.561], [4.364, 3.206, 9.202], [7.372, 3.484, 10.812], [6.505, 1.706, 12.561], [5.295, 6.881, 6.549], [9.468, 8.405, 13.76], [7.744, 0.387, 23.442], [7.416, 9.137, 21.628], [5.003, 5.877, 19.189], [8.229, 9.032, 15.626], [0.787, 7.265, 19.799], [10.185, 0.392, 23.391], [4.888, 9.144, 21.432], [5.984, 0.402, 19.727], [2.212, 3.454, 18.121], [1.054, 3.887, 21.917], [2.493, 3.886, 23.444], [4.934, 7.392, 23.39], [8.89, 5.637, 23.017], [8.844, 0.116, 19.303], [7.744, 3.887, 23.446], [2.167, 2.137, 21.63], [9.887, 1.875, 19.304], [9.924, 5.269, 16.026], [0.718, 2.004, 17.706], [7.509, 3.825, 17.935], [5.82, 2.433, 17.454], [2.494, 0.386, 23.443], [5.079, 0.979, 14.63], [2.268, 1.276, 15.274], [0.88, 0.395, 19.878], [7.416, 2.138, 21.63], [3.639, 5.636, 23.018], [3.64, 9.136, 23.017], [6.304, 3.889, 21.919], [0.965, 3.836, 19.794], [10.258, 5.442, 19.296], [10.38, 9.079, 19.33], [2.166, 9.137, 21.629], [9.997, 0.138, 15.644], [9.092, 7.276, 16.122], [7.092, 9.388, 17.192], [3.402, 1.555, 18.388], [3.821, 7.103, 18.328], [6.302, 3.904, 19.685], [3.254, 3.35, 16.425], [0.91, 5.03, 17.483], [5.05, 2.269, 19.287], [1.053, 0.387, 21.918], [8.89, 2.138, 23.019], [10.185, 3.892, 23.388], [10.139, 2.144, 21.433], [1.074, 9.236, 17.75], [7.745, 7.387, 23.443], [1.054, 7.387, 21.915], [8.889, 9.137, 23.018], [2.494, 7.386, 23.442], [10.138, 9.146, 21.432], [10.138, 5.646, 21.432], [7.245, 9.243, 19.141], [8.928, 3.687, 19.502], [1.5, 8.504, 14.815], [1.536, 10.066, 16.046], [2.166, 5.636, 21.629], [4.051, 1.45, 16.336], [6.304, 7.387, 21.918], [3.539, 9.946, 16.646], [6.303, 0.387, 21.917], [6.183, 5.63, 17.524], [7.417, 5.636, 21.631], [10.185, 7.392, 23.388], [6.167, 7.522, 19.79], [3.639, 2.136, 23.019], [4.889, 2.143, 21.435], [4.934, 3.891, 23.39], [4.935, 0.389, 23.39], [4.888, 5.646, 21.434], [10.215, 1.825, 11.211], [3.803, 4.099, 19.159], [9.29, 0.085, 12.543], [10.002, 1.926, 16.24], [8.58, 1.998, 9.326], [3.327, 9.41, 19.177], [2.148, 3.761, 14.458], [8.882, 5.453, 17.856], [6.725, 7.666, 15.083], [4.156, 5.601, 14.539], [0.388, 6.112, 14.359], [10.407, 3.417, 15.264], [4.3, 7.578, 16.02], [7.973, 7.337, 12.06], [8.773, 7.995, 19.034], [8.646, 2.235, 17.44], [7.332, 6.337, 16.24]]}, "run_times": ["melt and quench of 2 cells with the learned potential PET-MAD, 64 runs (161 atoms): 2,079 to 7,228 s each on 4 vCPUs (AMD EPYC, Intel Xeon).", "r²SCAN relaxation, 128 runs (161 atoms): 100 to 903 s each on 16 vCPUs (AMD EPYC, Intel Xeon).", "HSE06 single point, 4 runs (161 atoms): 386 to 603 s each on 16 vCPUs (AMD EPYC)."]}